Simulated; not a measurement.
{"formula": "MgPt5As", "space_group": "P4/mmm", "property": "surface energy and work function", "of": {"face": "(1 0 1)", "termination": "half a plane of Pt, with Pt at 0.76 Å and Pt at 0.96 Å beneath it as cut"}, "method": {"name": "r²SCAN on a slab", "program": "dft", "known_error": "In our r²SCAN tests, work functions were 0.2 eV too low on average and up to 0.7 (37 faces of 16 crystals), and five elements' mean surface energies within 21% of measurement; compounds' are untested."}, "notes": ["The surface stress is rough: in our test on one face of a metal, it went from 0.8 to 1.9 N/m with the mesh and the thickness.", "The cut leaves half of one plane on each side, and a face that ends in a whole plane can have very different values.", "The cut breaks 28.0 Pt–Pt (2.79 to 3.15 Å), 12.4 Mg–Pt (2.79 to 2.80 Å) and 6.2 Pt–As (2.52 Å) bonds per nm², for the two new faces together.", "The slab is bare and stoichiometric. A learned potential (PET-OMat) chose its cut and starting positions, from which r²SCAN relaxed it. A reconstruction may have been missed, and no other thickness was tried.", "The values leave out spin–orbit coupling."], "values": {"surface_energy_J_per_m2": 1.83, "work_function_eV": 4.9, "tensile_surface_stress_averaged_over_directions_N_per_m": 0.3, "outer_atoms_move_out_from_slab_middle_A": {"Pt": -0.28}}, "structure": {"cell": {"a": 3.948, "c": 7.126}, "sites": [["Mg", "1a", 0, 0, 0], ["Pt", "1c", 0.5, 0.5, 0], ["Pt", "4i", 0, 0.5, 0.2793], ["As", "1d", 0.5, 0.5, 0.5]], "relaxed_in": "r²SCAN", "starting_structure": "a calculated one from the Materials Project", "slab": {"atoms": 56, "thickness_A": 13.8, "surface_cell": {"a": 7.9, "b": 8.15, "gamma": 90.0}}}, "ground_state": {"method": "r²SCAN", "program": "dft", "energy_above_hull_meV_per_atom": 0, "magnetic_order": "none"}, "notes_on_the_results": {"notes": ["Another cut of this face gives 1.87 J/m², as the mean of its two sides."]}, "run_times": {"this_property": ["The learned potential PET-OMat, first guess at the structure, which DFT may not use (7 atoms): 9 s on 4 vCPUs (AMD EPYC).", "The learned potential PET-OMat, screening and relaxations of candidate slabs, 3 runs (at most 112 atoms): from 33 s (1 face) to 3.3 min (13 faces) on 16 vCPUs, summing to 5.0 min.", "r²SCAN relaxation in a fixed cell, 5 runs (cell with vacuum): from 28 s (28 atoms, 49 k-points, 5 steps) to 88 s (56 atoms, 30 k-points, 4 steps) on 16 vCPUs (AMD EPYC), summing to 5.7 min.", "r²SCAN single point, 8 runs: from 16 s (14 atoms, 10×10×10 k-mesh) to 2.0 min (56 atoms, 49 k-points, cell with vacuum) on 16 vCPUs (AMD EPYC), summing to 8.8 min.", "r²SCAN single point, 2 runs (7 atoms): 55 s (1,904 k-points) and 79 s (1,862 k-points) on 4 vCPUs (AMD EPYC).", "Together these used 5.3 vCPU-hours.", "These runs were for 5 cuts of its faces together."]}}